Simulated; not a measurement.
{"formula": "BS2", "space_group": "P2_1/c", "property": "point defect", "of": {"defect": "P on S's site", "site": ["S", "4e", 0.3886, 0.7393, 0.7845]}, "method": {"name": "DD-RSH-CAM supercell at one k-point, with the atoms held where r²SCAN+rVV10 left them after a search in PBEsol, and corrected for its size", "program": "VASP 6.6.1, with our DFT code for the band gap and the permittivities, and pydefect 0.10.1 for the correction", "known_error": "Four deep acceptors' levels were 0.4 to 1.2 eV deeper than measured."}, "notes": ["Charges from +1 to −1 were calculated, in a supercell of 72 atoms whose images lie 10.5 Å apart. There, at one mean-value k-point, away from Γ, VASP relaxed twelve defect structures with PBEsol, and then, with r²SCAN+rVV10, the best at each charge that the defect held. A relaxation stops, often at its first step in the second functional, once it is predicted to gain under 4 meV more in the first or 8 meV in the second, and that gain is counted. One that runs out of steps may have up to 50 meV left. The size correction (after Kumagai and Oba) uses a static permittivity of 2.9 to 6.7 by axis. Of three sites it is on the one that is lowest at a charge of −1, by 0.64 and 0.68 eV in PBEsol. Its other charges were started only there, and on another site its levels may differ. Of the four sites that S has, only three were calculated.", "Only the nearest neighbours are listed, so longer bonds may be left out.", "The remaining notes are on the crystal's structure and ground state.", "The gap in r²SCAN+rVV10 is typically 20 to 30% too narrow, by our tests."], "values": {"host_band_gap_eV": 4.16, "stable_charges": [1, 0, -1], "transition_levels": [{"charges": "+1/0", "above_valence_band_eV": 0.91, "below_conduction_band_eV": 3.25}, {"charges": "0/-1", "above_valence_band_eV": 2.64, "below_conduction_band_eV": 1.52}]}, "structure": {"cell": {"a": 6.806, "b": 10.544, "c": 7.683, "beta": 117.68}, "sites": [["B", "4e", 0.02, 0.1344, 0.2516], ["B", "4e", 0.1728, 0.6334, 0.7655], ["S", "4e", 0.0832, 0.1977, 0.759], ["S", "4e", 0.2451, 0.5857, 0.2753], ["S", "4e", 0.245, 0.0329, 0.2728], ["S", "4e", 0.3886, 0.7393, 0.7845]], "relaxed_in": "r²SCAN+rVV10", "starting_structure": "a calculated one from the Materials Cloud three-dimensional crystals database, as copied in the data set Massive Atomic Diversity"}, "ground_state": {"method": "r²SCAN+rVV10", "program": "our DFT code", "energy_above_hull_meV_per_atom": 0, "magnetic_order": "none"}, "notes_on_the_results": {"notes": ["VASP then ran DD-RSH-CAM on three of the defect's structures and on the perfect cell, with the atoms held. Those are the states that were stable in r²SCAN or might become so, and the hybrid hasn't tested any other charge. The valence-band top is the perfect cell's highest level, moved by r²SCAN's step from its k-point to the true top, and the gap of 4.2 eV is DD-RSH-CAM's by our DFT code. DD-RSH-CAM's share of exact exchange falls from 100% at short range to 23% at long range, which is the inverse of the crystal's electronic permittivity, and is half way between at 0.4 Å.", "As the Fermi level rises through the gap, the defect's charge goes from +1 to 0, then −1. (+1/0) lies 0.91 eV above the valence-band top and 3.25 eV below the conduction-band bottom. (0/−1) lies 2.64 eV above the valence-band top and 1.52 eV below the conduction-band bottom.", "Counting from the valence-band top, the study from r²SCAN+rVV10's energies, in HSE06's gap of 3.3 eV, has (+1/0) at 0.43 eV; (0/−1) at 2.04 eV. That puts (+1/0) 2.84 eV and (0/−1) 1.22 eV below HSE06's conduction-band bottom.", "At a charge of −1, it has 1 B at 1.83 Å and 1 S at 2.11 Å, where S had 1 B at 1.80 Å and 1 S at 2.07 Å. At a charge of 0, with one unpaired electron and 61% of the atoms' spin on one P, it has 1 B at 1.89 Å and 1 S at 2.07 Å, where S had 1 B at 1.80 Å and 1 S at 2.07 Å. At a charge of +1, it has 1 B at 1.94 Å and 1 S at 2.05 Å, where S had 1 B at 1.80 Å and 1 S at 2.07 Å, and lies 1.1 Å off the site."]}, "run_times": {"this_property": ["Our DFT code, r²SCAN DFPT permittivity and Born charges with their ground state (24 atoms, 32 k-points, further k-points of its own for the field's response): 18 s on 16 vCPUs (AMD EPYC).", "Our DFT code, RPA@r²SCAN dielectric matrix at one q-point with its ground state (24 atoms, 2 k-points, 2,037 empty bands, 150 eV screening cutoff): 82 s on 16 vCPUs (AMD EPYC).", "Our DFT code, DD-RSH-CAM single point (24 atoms, 24 k-points): 71 s on 32 vCPUs (AMD EPYC).", "Our DFT code, DD-RSH-CAM's screened stand-in single point with band energies (24 atoms, 24 k-points, bands at 3 k-points): 2.1 min on 32 vCPUs (AMD EPYC).", "Our DFT code, r²SCAN single point (24 atoms, 24 k-points): 14 s on 4 vCPUs (AMD EPYC).", "Our DFT code, r²SCAN single point (24 atoms, 90 k-points): 12 s on 16 vCPUs (AMD EPYC).", "Our DFT code, r²SCAN single point with band energies, 3 runs (24 atoms, 24 k-points): from 9 s (bands at 43 k-points) to 16 s (bands at 73 k-points) on 16 vCPUs (AMD EPYC), summing to 35 s.", "Our DFT code, HSE06 single point with band energies (24 atoms, 24 k-points, bands at 3 k-points): 82 s on 32 vCPUs (AMD EPYC).", "Our DFT code, r²SCAN single point with band energies (24 atoms, 48 k-points, bands at 4 k-points): 9 s on 16 vCPUs (AMD EPYC).", "Our DFT code, r²SCAN DFPT Γ-point phonons, permittivity and Born charges with their ground state (24 atoms, 32 k-points, further k-points of its own for the field's response): 64 s on 16 vCPUs (AMD EPYC).", "pydefect, finite-size charge corrections, 13 runs: 2 to 4 s each on 4 vCPUs (AMD EPYC), summing to 34 s.", "Its runs, timed or not, include those on the perfect crystal, and the semilocal search for the defect's structures."]}}